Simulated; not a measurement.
{"material": "amorphous SiO₂/largely crystalline HfO₂ with an oxide layer of 75% Ti and 25% Eu", "family": "dipole layers between amorphous silica and largely crystalline hafnia", "design": {"dopant": "Eu", "codopant": "Ti", "share": 75}, "added_cations_1e14_per_cm2": {"Eu": 1.81, "Ti": 5.44}, "method": "Learned potentials made this structure. NEP89 quenched the two films, and PET-MAD relaxed them, and then, with every mass set to 25 u, melted the middle of the stack at 5000 K, held it at 3200 K for 4.5 ps, cooled it to 1400 K in 9 ps and then to 100 K, and relaxed it. r²SCAN in VASP at 420 eV (PAW, Γ point, dipole correction) then relaxed it for up to 12 steps, towards 0.12 eV/Å. Atoms tagged 0 stayed where the potentials put them, and those tagged 2 moved as one body. A threshold shift is the vacuum step of a blank, which is the same stack with a layer of HfO₂, less this stack's. The learned potential is poor for open 4f shells, so it melted Y in place of Eu, and only the DFT relaxation tells the two apart. There Eu is trivalent, with its 4f electrons held in the core, so their levels are left out of the gap. Our DFT code has no PAW file of Eu, Gd or Yb with 4f in the core, so VASP calculated these cells. The undoped ones are our DFT code's.", "check_against_measurements": "This method missed its check: for six elements, differences between mean shifts were 0.32 V off, where 0.25 was allowed and predicting no change gives 0.44. That supports a large change's direction, and not its size. The other quantities are unchecked. No measured shift was compared for Eu. Measured with Ti alone, in other stacks: about +0.25 V for 1 nm of its oxide (Maeng et al., Applied Physics Letters 96, 082905, 2010).", "limits": "There is no silicon channel, gate metal or fixed charge, and the layer was put at the interface by hand. The potentials have no explicit long-range electrostatics. PET-MAD's energies favour large dipoles more than r²SCAN's do, so it probably exaggerates differences between layers. The slab's free faces can set its gap. The melt's height is fixed by an assumed volume for each oxide, which the added thickness mostly repeats.", "note": "This is one small glass. Its step scatters from glass to glass by 0.6 to 1.2 V, depending on the layer, so only the mean of many is a prediction. A state's shares are of its weight inside VASP's PAW spheres, and another division would give other shares.", "zero_of_the_shifts": "The blank only adds HfO₂ to HfO₂, which should shift nothing, yet its vacuum step lies 0.26 ± 0.05 V from that of the stack with no layer, for an unknown cause. So the zero of these shifts is unsure by about that much, and those from the blank were mostly more negative than the measured ones. This layer's mean shift is negative from the blank and positive from the stack with no layer, so the calculation doesn't show which way it moves a threshold.", "threshold_shift_of_all_cells_V": {"mean": -0.197, "standard_error": 0.057, "cells": 125, "mean_from_the_stack_with_no_layer": 0.061}, "r2SCAN": {"vacuum_step_hafnia_less_silica_eV": -0.026, "slab_gap_eV": 2.224, "highest_filled_state_shares": {"Si": 0.0, "O": 0.94, "Hf": 0.05, "Ti": 0.0, "Eu": 0.0}, "lowest_empty_state_shares": {"Si": 0.01, "O": 0.1, "Hf": 0.01, "Ti": 0.88, "Eu": 0.0}, "threshold_shift_V": -1.59, "largest_force_left_eV_per_angstrom": 0.087, "dopants": {"Eu": {"effective_coordination_number": 5.83, "oxygen_bond_angstrom": 2.351, "share_of_its_oxygens_on_Si": 0.38, "share_of_its_oxygens_on_Hf": 0.69}, "Ti": {"effective_coordination_number": 4.2, "oxygen_bond_angstrom": 1.87, "share_of_its_oxygens_on_Si": 0.48, "share_of_its_oxygens_on_Hf": 0.43}}, "Si_O_Si_bridges": 40, "oxygens_on_one_Si": 18, "O_O_bonds": 0}, "structure_from_the_learned_potentials": {"cell_angstrom": [10.5, 10.5, 29.0], "elements": "Si O Si O O O O O O Si O O O O Si Si O Si O Si O O O O Si O Si Si O O Si O O Si Si Si O O O Si O Si O O O Si Si Si Si O O O O O O O O O O O Si Si O O Si O O Si O O O O Hf O O O O O O O O O O O Hf Hf Hf O Hf O O O O O Hf Hf O O Hf O Hf O O O Hf O O O O Hf Hf O O Hf O O O O Hf Hf O O Hf Hf O O Hf O O Hf O O O Hf Hf O O O Hf O Hf O Hf O O O O Ti Ti O Eu Ti Ti O O O O Eu O O O O O O O Ti Ti", "tags": "11101010110010101110000110000110000010011010110111100110111000100001110011112122211211121222111221212222121122212221211121121112211112211221222211111111111111111111111", "positions_angstrom": [[6.336, 9.661, 10.99], [10.395, 0.92, 10.371], [4.543, 0.788, 12.953], [9.895, 1.526, 6.225], [4.857, 4.198, 16.826], [2.95, 8.216, 5.503], [3.778, 2.184, 12.62], [3.954, 6.67, 8.928], [6.152, 9.024, 14.605], [7.56, 1.547, 18.82], [7.539, 0.433, 5.457], [5.524, 9.154, 5.428], [2.5, 4.303, 11.697], [8.316, 4.594, 7.869], [10.127, 0.873, 11.993], [4.426, 3.384, 8.751], [5.589, 6.486, 13.569], [7.247, 4.569, 9.101], [2.045, 2.188, 10.48], [0.412, 2.685, 6.768], [1.203, 8.597, 7.414], [1.874, 0.763, 8.393], [1.94, 2.366, 6.352], [7.92, 3.364, 10.069], [8.853, 3.638, 11.34], [10.326, 4.081, 6.203], [7.068, 9.426, 5.898], [8.041, 10.284, 8.498], [0.317, 2.795, 8.397], [5.346, 8.706, 10.126], [5.633, 10.314, 15.442], [9.375, 7.399, 7.449], [2.1, 6.208, 6.997], [9.219, 7.242, 5.831], [4.06, 9.236, 6.158], [2.875, 1.327, 7.203], [9.717, 1.844, 15.376], [3.12, 4.274, 8.423], [8.546, 5.795, 5.506], [8.275, 1.032, 15.811], [0.937, 0.93, 12.928], [1.636, 7.568, 6.225], [7.053, 8.747, 12.101], [5.764, 4.244, 8.398], [9.27, 2.298, 12.267], [3.212, 2.902, 11.307], [8.265, 1.59, 6.334], [4.108, 8.274, 9.187], [1.207, 5.08, 11.15], [4.486, 3.078, 10.334], [7.492, 10.235, 10.001], [0.289, 7.352, 5.298], [3.415, 0.221, 6.159], [7.173, 5.835, 10.081], [2.763, 8.616, 10.061], [9.588, 9.929, 8.162], [7.47, 2.711, 15.866], [9.231, 10.117, 12.443], [1.003, 8.855, 12.347], [7.849, 1.303, 7.912], [10.303, 8.498, 8.212], [2.657, 5.803, 8.472], [1.579, 5.914, 9.752], [7.112, 9.356, 7.53], [8.732, 4.411, 6.325], [4.313, 8.902, 7.709], [8.168, 8.371, 5.297], [0.975, 1.663, 9.4], [3.456, 10.116, 13.1], [10.441, 8.116, 9.782], [4.19, 2.051, 7.848], [7.878, 3.098, 5.832], [2.886, 8.674, 16.364], [7.954, 0.579, 20.02], [8.92, 5.17, 17.5], [7.88, 3.176, 18.864], [0.751, 4.286, 23.702], [3.29, 2.447, 19.181], [4.252, 4.286, 23.702], [0.752, 9.535, 23.703], [9.504, 1.877, 21.693], [0.93, 8.17, 19.994], [6.164, 5.879, 18.223], [7.752, 9.534, 23.702], [8.712, 3.181, 14.288], [3.034, 3.705, 16.266], [4.104, 6.091, 18.083], [4.253, 9.535, 23.702], [2.8, 8.734, 19.697], [6.003, 9.852, 21.883], [6.0, 1.879, 21.693], [9.503, 9.852, 21.882], [8.088, 4.416, 12.536], [4.655, 7.752, 19.323], [9.846, 9.19, 19.869], [2.501, 8.384, 23.273], [4.249, 7.095, 23.64], [0.674, 5.335, 20.079], [9.503, 3.135, 23.275], [7.943, 5.783, 20.106], [4.253, 5.72, 22.172], [7.754, 4.286, 23.703], [7.755, 7.093, 23.643], [4.254, 1.845, 23.65], [4.078, 0.93, 18.33], [2.502, 4.604, 21.884], [10.024, 9.344, 17.832], [0.422, 6.984, 15.52], [9.503, 4.599, 21.88], [6.003, 3.135, 23.276], [9.503, 8.384, 23.274], [2.605, 1.882, 16.749], [0.752, 7.093, 23.647], [4.254, 0.473, 22.177], [2.496, 7.13, 21.689], [3.866, 5.285, 19.93], [0.753, 1.844, 23.648], [4.086, 10.394, 20.015], [6.897, 4.224, 17.189], [9.05, 6.306, 15.703], [2.504, 1.882, 21.694], [4.431, 10.02, 16.494], [9.499, 4.488, 19.322], [2.502, 3.137, 23.277], [2.449, 9.998, 18.088], [7.879, 8.624, 19.102], [2.238, 3.988, 19.714], [6.004, 4.602, 21.884], [6.003, 7.128, 21.691], [6.602, 7.229, 19.636], [2.6, 7.834, 14.424], [0.416, 3.076, 18.852], [8.27, 7.449, 14.042], [7.754, 0.47, 22.175], [0.752, 5.722, 22.173], [8.65, 1.03, 17.58], [2.442, 4.776, 17.782], [7.752, 1.843, 23.645], [0.754, 0.472, 22.176], [0.497, 0.316, 19.961], [7.755, 5.719, 22.173], [9.506, 7.128, 21.691], [6.002, 8.385, 23.273], [2.504, 9.856, 21.885], [5.998, 1.584, 18.358], [10.317, 4.295, 10.965], [7.115, 5.391, 15.532], [1.761, 9.928, 13.675], [8.314, 9.261, 17.23], [7.721, 7.699, 16.594], [0.656, 1.025, 17.811], [8.082, 9.507, 13.735], [1.54, 6.403, 14.249], [1.589, 9.972, 15.458], [1.08, 6.328, 12.197], [2.36, 4.902, 14.8], [6.864, 0.15, 16.438], [7.209, 6.509, 12.166], [9.775, 4.722, 14.666], [5.572, 0.388, 11.755], [7.707, 0.834, 14.16], [4.596, 7.202, 16.231], [8.939, 9.844, 15.505], [5.142, 1.008, 14.446], [2.592, 7.488, 17.934], [1.319, 7.917, 10.925], [6.086, 7.075, 15.12]]}, "structure_after_r2SCAN": {"cell_angstrom": [10.5, 10.5, 29.0], "elements": "Si O Si O O O O O O Si O O O O Si Si O Si O Si O O O O Si O Si Si O O Si O O Si Si Si O O O Si O Si O O O Si Si Si Si O O O O O O O O O O O Si Si O O Si O O Si O O O O Hf O O O O O O O O O O O Hf Hf Hf O Hf O O O O O Hf Hf O O Hf O Hf O O O Hf O O O O Hf Hf O O Hf O O O O Hf Hf O O Hf Hf O O Hf O O Hf O O O Hf Hf O O O Hf O Hf O Hf O O O O Ti Ti O Eu Ti Ti O O O O Eu O O O O O O O Ti Ti", "tags": "11101010110010101110000110000110000010011010110111100110111000100001110011112122211211121222111221212222121122212221211121121112211112211221222211111111111111111111111", "positions_angstrom": [[6.297, 9.716, 10.959], [10.389, 0.925, 10.336], [4.498, 0.816, 12.888], [9.895, 1.526, 6.225], [4.827, 4.252, 16.627], [2.95, 8.216, 5.503], [3.727, 2.221, 12.614], [3.954, 6.67, 8.928], [6.129, 9.011, 14.521], [7.487, 1.624, 18.647], [7.539, 0.433, 5.457], [5.524, 9.154, 5.428], [2.464, 4.34, 11.652], [8.316, 4.594, 7.869], [10.115, 0.881, 11.957], [4.426, 3.384, 8.751], [5.552, 6.505, 13.507], [7.242, 4.564, 9.083], [2.046, 2.201, 10.46], [0.412, 2.685, 6.768], [1.203, 8.597, 7.414], [1.874, 0.763, 8.393], [1.94, 2.366, 6.352], [7.882, 3.344, 10.042], [8.832, 3.622, 11.297], [10.326, 4.081, 6.203], [7.068, 9.426, 5.898], [8.041, 10.284, 8.498], [0.317, 2.795, 8.397], [5.329, 8.728, 10.108], [5.602, 10.304, 15.34], [9.375, 7.399, 7.449], [2.1, 6.208, 6.997], [9.219, 7.242, 5.831], [4.06, 9.236, 6.158], [2.875, 1.327, 7.203], [9.712, 1.906, 15.282], [3.12, 4.274, 8.423], [8.546, 5.795, 5.506], [8.246, 1.08, 15.684], [0.931, 0.948, 12.88], [1.636, 7.568, 6.225], [6.999, 8.816, 12.079], [5.764, 4.244, 8.398], [9.28, 2.311, 12.224], [3.187, 2.94, 11.295], [8.265, 1.59, 6.334], [4.094, 8.278, 9.182], [1.159, 5.1, 11.109], [4.476, 3.108, 10.339], [7.47, 10.266, 9.984], [0.289, 7.352, 5.298], [3.415, 0.221, 6.159], [7.197, 5.854, 10.017], [2.736, 8.64, 10.014], [9.588, 9.929, 8.162], [7.448, 2.764, 15.746], [9.217, 10.12, 12.345], [0.936, 8.874, 12.299], [7.849, 1.303, 7.912], [10.303, 8.498, 8.212], [2.657, 5.803, 8.472], [1.557, 5.925, 9.716], [7.112, 9.356, 7.53], [8.732, 4.411, 6.325], [4.313, 8.902, 7.709], [8.168, 8.371, 5.297], [0.975, 1.667, 9.394], [3.435, 10.122, 13.025], [10.4, 8.103, 9.774], [4.19, 2.051, 7.848], [7.878, 3.098, 5.832], [2.809, 8.692, 16.275], [7.861, 0.64, 19.833], [8.886, 5.228, 17.382], [7.832, 3.244, 18.708], [0.692, 4.391, 23.48], [3.212, 2.493, 18.925], [4.194, 4.391, 23.481], [0.693, 9.64, 23.481], [9.445, 1.982, 21.471], [0.879, 8.215, 19.793], [6.091, 5.935, 18.029], [7.694, 9.639, 23.48], [8.705, 3.269, 14.234], [3.017, 3.734, 16.112], [4.021, 6.12, 17.941], [4.195, 9.64, 23.481], [2.744, 8.791, 19.566], [5.944, 9.957, 21.661], [5.942, 1.984, 21.472], [9.445, 9.956, 21.66], [8.065, 4.402, 12.486], [4.58, 7.798, 19.156], [9.798, 9.217, 19.721], [2.443, 8.489, 23.052], [4.19, 7.199, 23.418], [0.636, 5.396, 19.884], [9.445, 3.24, 23.054], [7.875, 5.863, 19.9], [4.194, 5.824, 21.951], [7.696, 4.39, 23.482], [7.696, 7.198, 23.421], [4.195, 1.95, 23.428], [4.032, 0.967, 18.138], [2.443, 4.709, 21.662], [9.962, 9.378, 17.694], [0.406, 7.029, 15.55], [9.445, 4.704, 21.658], [5.944, 3.239, 23.054], [9.445, 8.489, 23.052], [2.627, 1.894, 16.5], [0.694, 7.198, 23.425], [4.195, 0.578, 21.955], [2.438, 7.235, 21.467], [3.825, 5.308, 19.753], [0.695, 1.949, 23.427], [4.049, 10.459, 19.823], [6.832, 4.274, 17.068], [9.037, 6.354, 15.656], [2.446, 1.987, 21.473], [4.385, 10.014, 16.362], [9.459, 4.533, 19.208], [2.444, 3.241, 23.056], [2.424, 10.026, 17.926], [7.821, 8.671, 18.958], [2.173, 4.009, 19.554], [5.945, 4.707, 21.663], [5.945, 7.233, 21.469], [6.523, 7.282, 19.437], [2.508, 7.89, 14.316], [0.367, 3.14, 18.709], [8.365, 7.528, 13.94], [7.695, 0.574, 21.954], [0.693, 5.826, 21.951], [8.594, 1.091, 17.434], [2.405, 4.796, 17.616], [7.694, 1.948, 23.423], [0.695, 0.577, 21.954], [0.457, 0.342, 19.784], [7.696, 5.824, 21.952], [9.447, 7.232, 21.469], [5.944, 8.49, 23.051], [2.445, 9.961, 21.664], [5.938, 1.695, 18.14], [10.281, 4.302, 10.907], [7.129, 5.419, 15.399], [1.731, 9.933, 13.627], [8.245, 9.314, 17.128], [7.657, 7.734, 16.46], [0.622, 1.072, 17.58], [8.088, 9.506, 13.663], [1.44, 6.436, 14.199], [1.501, 10.01, 15.398], [0.997, 6.348, 12.143], [2.313, 4.948, 14.675], [6.832, 0.162, 16.324], [7.219, 6.554, 12.121], [9.781, 4.819, 14.557], [5.508, 0.457, 11.659], [7.699, 0.875, 14.051], [4.498, 7.247, 16.109], [8.928, 9.897, 15.402], [5.143, 1.012, 14.355], [2.517, 7.507, 17.814], [1.3, 7.927, 10.9], [6.025, 7.092, 15.084]]}, "run_times": ["melt and quench of 2 cells with the learned potential PET-MAD, 64 runs (167 atoms): 2,162 to 5,588 s each on 4 vCPUs (AMD EPYC, Intel Xeon).", "r²SCAN relaxation in VASP, 128 runs (167 atoms): 905 to 18,581 s each on 16 vCPUs (AMD EPYC, Intel Xeon).", "HSE06 single point in VASP, 4 runs (167 atoms): 1,545 to 2,309 s each on 16 vCPUs (AMD EPYC)."]}